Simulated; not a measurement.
{"formula": "Na3NpO4(O2)", "space_group": "P2_1/c", "property": "orbital make-up of the electronic states", "method": {"name": "r²SCAN, with Löwdin's projections of the states", "program": "our DFT code", "known_error": "In our tests on 61 crystals, our DFT code and VASP agreed within 0.05 eV on a centre and 1 point on a share nine times in ten, but another choice of orbitals often changes a share by 10 to 60% of itself, and typically moves a centre by 0.1 eV, or by 0.3 for an early metal's d and 0.7 for a metal's p."}, "notes": ["Our DFT code projects the states on free atoms' orbitals, made orthogonal by Löwdin's method, and our own script averages over energy, so counts and shares are approximate.", "A shell's centre is the mean energy of the middle 80% of its filled states, over all its element's atoms, and its marks are the means around their 10% and 90% points. Its count includes its share of the bonds, so a formally empty shell has one too.", "What a shell has below the lowest energy that is counted, as in the 2s bands of N, O and F, is left out, so its count can be short.", "Energies are from the valence-band top, and states are counted down to −12 eV. A shell may have gaps between its marks, so its centre is a mean and needn't be a level. Weight in a distant band can pull a mark far out, and the centre too.", "In reality the 5f states of Np are much changed by spin–orbit coupling and by correlation, which are left out, so their figures are only a rough guide.", "The shares of the highest filled and the lowest empty state are means over any states that are degenerate with them. Those within 0.3 eV can differ, since a flatter band nearby can outweigh that state.", "The rest of the states lies in shells that aren't named, such as most elements' outer s, or in no orbital, as between the atoms. Most metals' empty p shells aren't projected on, so their neighbours' counts and shares take in part of that weight.", "The d shell of Np is wide enough to take in part of the neighbours' states, so its weight in the filled states can be too high.", "The remaining notes are on the crystal's structure and ground state.", "Where empty 5f levels set the gap, that in r²SCAN can be far narrower than a hybrid functional's, and we haven't tested it against measurement.", "With spin–orbit coupling a gap in r²SCAN is usually too narrow, so it needn't be nearer the real one than the gap without."], "values": {"filled_shells": {"Np 6d": {"electrons_per_atom": 1.8, "centre_eV": -4.03, "lower_mark_eV": -5.2, "upper_mark_eV": -2.7}, "Np 5f": {"electrons_per_atom": 3.6, "centre_eV": -2.51, "lower_mark_eV": -3.8, "upper_mark_eV": -1.1}, "O 2p": {"electrons_per_atom": 4.5, "centre_eV": -2.99, "lower_mark_eV": -5.0, "upper_mark_eV": -0.6}}, "shares_within_0.3_eV_of_the_valence_band_top_percent": {"O 2p": 90, "Np 5f": 5, "Np 6d": 1, "the rest": 4}, "shares_within_0.3_eV_of_the_conduction_band_bottom_percent": {"Np 5f": 99, "O 2p": 1}, "shares_of_the_highest_filled_state_percent": {"O 2p": 89, "Np 5f": 6, "the rest": 5}, "shares_of_the_lowest_empty_state_percent": {"Np 5f": 100}}, "structure": {"cell": {"a": 5.318, "b": 6.102, "c": 9.937, "beta": 122.03}, "sites": [["Na", "2a", 0, 0, 0], ["Na", "4e", 0.2456, 0.0512, 0.7676], ["Np", "2d", 0.5, 0, 0.5], ["O", "4e", 0.1015, 0.5929, 0.0205], ["O", "4e", 0.2332, 0.0488, 0.2755], ["O", "4e", 0.4587, 0.2029, 0.0341]], "relaxed_in": "r²SCAN", "starting_structure": "a calculated one from the Alexandria database"}, "ground_state": {"method": "r²SCAN", "program": "our DFT code", "energy_above_hull_meV_per_atom": 81, "magnetic_order": "none"}, "run_times": {"this_property": ["Our DFT code, r²SCAN single point with density of states (20 atoms, 120 k-points, 693-point k-mesh for the density of states): 27 s on 16 vCPUs (AMD EPYC)."]}}